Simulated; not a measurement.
{"formula": "Zr2NiPdSn2", "space_group": "Pm", "property": "spin–orbit splittings at the band edges", "method": {"name": "r²SCAN with spin–orbit coupling", "program": "dft", "known_error": "In our tests on 11 semiconductors with no atom heavier than tellurium, r²SCAN's split-off energies were typically 5% under the measured ones (in Carrier and Wei, arXiv:cond-mat/0403409), while its gaps are usually too narrow, and its spin splittings have had only one test against measurement (Sakano et al., arXiv:1205.3005)."}, "notes": ["The bands, and so the gap, were made self-consistent with spin–orbit coupling, with no atom moved.", "Coordinates of k are in the reciprocal axes of the conventional cell.", "The remaining notes are on the crystal's structure and ground state.", "In an intermetallic compound, boride, carbide or silicide of a transition metal, the gap in r²SCAN can be too wide as well as too narrow."], "caution": "Some of these results are doubtful; see the notes after them.", "structure": {"cell": {"a": 7.651, "b": 4.408, "c": 14.629, "beta": 99.86}, "sites": [["Zr", "1a", 0, 0, 0], ["Zr", "1a", 0.2418, 0, 0.7486], ["Zr", "1a", 0.4896, 0, 0.4895], ["Zr", "1a", 0.7511, 0, 0.2488], ["Zr", "1b", 0.2361, 0.5, 0.2468], ["Zr", "1b", 0.4826, 0.5, 0.9946], ["Zr", "1b", 0.7398, 0.5, 0.7447], ["Zr", "1b", 0.9898, 0.5, 0.4891], ["Ni", "1a", 0.0559, 0, 0.1852], ["Ni", "1a", 0.3019, 0, 0.9342], ["Ni", "1a", 0.8049, 0, 0.43], ["Ni", "1b", 0.3021, 0.5, 0.4294], ["Pd", "1a", 0.5522, 0, 0.6812], ["Pd", "1b", 0.0531, 0.5, 0.682], ["Pd", "1b", 0.5551, 0.5, 0.1842], ["Pd", "1b", 0.8046, 0.5, 0.9346], ["Sn", "1a", 0.1186, 0, 0.3701], ["Sn", "1a", 0.3619, 0, 0.1207], ["Sn", "1a", 0.6102, 0, 0.8729], ["Sn", "1a", 0.8644, 0, 0.6132], ["Sn", "1b", 0.1211, 0.5, 0.8729], ["Sn", "1b", 0.3623, 0.5, 0.6129], ["Sn", "1b", 0.6169, 0.5, 0.3729], ["Sn", "1b", 0.8735, 0.5, 0.1239]], "relaxed_in": "r²SCAN", "starting_structure": "a calculated one from the Open Quantum Materials Database"}, "values": {"r²SCAN_gap_without_the_coupling_eV": 0.37, "r²SCAN_gap_with_the_coupling_eV": 0.36, "valence_top_at": "Γ", "conduction_bottom_at": "zone-boundary point k = (0.5, 0.5, −0.5)", "valence_spin_splitting_meV": 0, "valence_spin_splitting_coefficient_α_eV_Å": "under 0.05", "conduction_spin_splitting_meV": 0, "conduction_spin_splitting_coefficient_α_eV_Å": 0.09}, "ground_state": {"method": "r²SCAN", "program": "dft", "energy_above_hull_meV_per_atom": 11, "magnetic_order": "none"}, "notes_on_the_results": {"notes": ["Without the coupling, the valence edge at Γ has three levels within 76 meV. With it, the second pair of levels there lies 41 meV lower than the first, and the third 124 meV lower. The closest fit to one threefold level has a split-off energy of 85 meV. That doesn't count as a value, since without the coupling another level lies only 186 meV beyond them, and may be among those pairs.", "Without the coupling, the conduction edge isn't a threefold level that lies clear of the other bands, so it gets no split-off energy.", "Spins at the valence edge: the band's two branches lie within 1 meV of each other. Near Γ they have no splitting that is linear in k, or one with a coefficient under 0.05 eV Å. The fit gives about 0.038, which is too small to be resolved here.", "Spins at the conduction edge: the band's two branches lie within 1 meV of each other. Near the zone-boundary point k = (0.5, 0.5, −0.5) they part by 2αk, with a linear coefficient α of 0.09 eV Å roughly across [3 0 1] and next to nothing along it. The spins turn the opposite way to k as k goes round the point, in Dresselhaus's pattern. Their component along any one axis makes up at most 52% of their squared length, with each direction of k weighted by its splitting squared. Rashba's pattern makes up 0% of the spins' squared length, with the same weights."]}, "run_times": {"this_property": ["r²SCAN+SOC single point with band energies (24 atoms, 36 k-points, with a search for the band edges over many further k-points): 5.4 min on 16 vCPUs (AMD EPYC)."]}}